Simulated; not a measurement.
{"formula": "CaGeIrO5", "space_group": "C2/c", "property": "orbital make-up of the electronic states", "method": {"name": "r²SCAN, with Löwdin's projections of the states", "program": "our DFT code", "known_error": "In our tests on 61 crystals, our DFT code and VASP agreed within 0.05 eV on a centre and 1 point on a share nine times in ten, but another choice of orbitals often changes a share by 10 to 60% of itself, and typically moves a centre by 0.1 eV, or by 0.3 for an early metal's d and 0.7 for a metal's p."}, "notes": ["Our DFT code projects the states on free atoms' orbitals, made orthogonal by Löwdin's method, and our own script averages over energy, so counts and shares are approximate.", "A shell's centre is the mean energy of the middle 80% of its filled states, over all its element's atoms, and its marks are the means around their 10% and 90% points. Its count includes its share of the bonds, so a formally empty shell has one too.", "What a shell has below the lowest energy that is counted, as in the 2s bands of N, O and F, is left out, so its count can be short.", "Energies are from the valence-band top, and states are counted down to −12 eV, or −17 for Ge 4s. A shell may have gaps between its marks, so its centre is a mean and needn't be a level. Weight in a distant band can pull a mark far out, and the centre too.", "The shares of the highest filled and the lowest empty state are means over any states that are degenerate with them. Those within 0.3 eV can differ, since a flatter band nearby can outweigh that state.", "The rest of the states lies in shells that aren't named, such as most elements' outer s, or in no orbital, as between the atoms. Most metals' empty p shells aren't projected on, so their neighbours' counts and shares take in part of that weight.", "The empty d shell of Ca is projected on for the shares, and not for the counts.", "The d shell of Ca is wide enough to take in part of the neighbours' states, so its weight in the filled states can be too high.", "These states are calculated without spin–orbit coupling, which would split Ir 5d, and could mix or swap the make-up of the band edges.", "The remaining notes are on the crystal's structure and ground state.", "The ground state's two gaps alone don't show whether spin–orbit coupling has inverted the bands.", "With spin–orbit coupling a gap in r²SCAN is usually too narrow, unless the bands are inverted, so it needn't be nearer the real one than the gap without.", "r²SCAN can choose the wrong magnetic order, or give one to a crystal that really has none."], "caution": "The crystal's structure or ground state is in some doubt; see the notes after the results.", "structure": {"cell": {"a": 6.693, "b": 9.03, "c": 7.065, "beta": 114.79}, "sites": [["Ca", "4e", 0, 0.3369, 0.25], ["Ge", "4e", 0, 0.6877, 0.25], ["Ir", "4a", 0, 0, 0], ["O", "4e", 0, 0.0818, 0.25], ["O", "8f", 0.115, 0.2093, 0.6105], ["O", "8f", 0.1845, 0.438, 0.9307]], "relaxed_in": "r²SCAN", "starting_structure": "a calculated one from the Alexandria database"}, "values": {"filled_shells": {"Ge 4s": {"electrons_per_atom": 0.5, "centre_eV": -8.84, "lower_mark_eV": -9.4, "upper_mark_eV": -5.0}, "Ge 4p": {"electrons_per_atom": 1.0, "centre_eV": -5.89, "lower_mark_eV": -7.2, "upper_mark_eV": -3.1}, "Ir 5d": {"electrons_per_atom": 6.7, "centre_eV": -3.19, "lower_mark_eV": -7.3, "upper_mark_eV": -0.3}, "O 2p": {"electrons_per_atom": 5.0, "centre_eV": -4.37, "lower_mark_eV": -7.4, "upper_mark_eV": -2.2}}, "shares_within_0.3_eV_of_the_valence_band_top_percent": {"Ir 5d": 61, "O 2p": 35, "Ca 3d": 1, "the rest": 2}, "shares_within_0.3_eV_of_the_conduction_band_bottom_percent": {"Ir 5d": 60, "O 2p": 35, "Ca 3d": 1, "Ge 4p": 1, "Ge 4s": 1, "the rest": 2}, "shares_of_the_highest_filled_state_percent": {"Ir 5d": 60, "O 2p": 37, "Ca 3d": 1, "the rest": 2}, "shares_of_the_lowest_empty_state_percent": {"Ir 5d": 63, "O 2p": 31, "Ca 3d": 1, "Ge 4s": 1, "Ge 4p": 1, "the rest": 4}}, "ground_state": {"method": "r²SCAN", "program": "our DFT code", "energy_above_hull_meV_per_atom": 50, "magnetic_order": "antiferromagnetic"}, "notes_on_the_results": {"notes": ["The remaining notes are on the crystal's structure and ground state.", "In r²SCAN, a gap as narrow as this crystal's is often half the real one, or less.", "Spin–orbit coupling takes the ground state's largest spin moment from 0.21 to 0.11 μB."]}, "run_times": {"this_property": ["Our DFT code, r²SCAN single point with density of states, 2 runs (16 atoms, 180 k-points, 1,089-point k-mesh for the density of states, spin-polarised): 2.3 to 3.0 min each on 16 vCPUs (AMD EPYC).", "Of these, the runs added for the analysis of the shells (methods run: r²SCAN) used 37 vCPU-minutes.", "Of these, the runs added for the analysis of the band edges (methods run: r²SCAN) used 49 vCPU-minutes.", "A calculation may also rest on runs that weren't added for it."]}}